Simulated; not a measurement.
{"material": "amorphous Ti₅₄Nb₄₀Hf₆ oxide", "nominal_atomic_percent": {"Hf": 1.88, "Nb": 12.5, "O": 68.75, "Ti": 16.88}, "how_its_cells_were_made": "The learned potential PET-MAD-S 1.6 cooled 6 melts of about 99 atoms (starting temperature 3300 to 4100 K) at 72 to 89 K/ps, with its pressure corrected to DFT's, to 45% of their starting temperature, and then to 300 K in a few ps. VASP, in r²SCAN+rVV10 without spin, then relaxed each glass's atoms and volume at 0 K. Springs kept the hot anions from pairing. So fast a quench leaves more disorder than a real glass has, and the composition may really crystallise or unmix.", "cell": "Number 4 of 6. One cell's values scatter about the glass's.", "atoms_in_the_cell": {"Hf": 1, "Nb": 14, "O": 71, "Ti": 17}, "structure": {"method": "A learned potential's quench, last relaxed in r²SCAN+rVV10 by our DFT code.", "cubic_cell_side_angstrom": 10.824, "positions_angstrom": {"Hf": [[1.67, 1.44, 0.26]], "Nb": [[5.25, 6.56, 4.83], [0.04, 2.64, 3.44], [5.02, 9.32, 7.41], [2.69, 7.8, 3.13], [3.75, 3.73, 10.0], [7.97, 9.37, 4.41], [5.05, 9.83, 2.97], [3.85, 9.07, 10.82], [10.06, 0.72, 6.46], [8.66, 4.16, 7.56], [5.74, 1.85, 8.12], [0.26, 4.04, 9.53], [9.09, 0.23, 1.22], [2.76, 1.73, 6.77]], "O": [[5.32, 7.77, 6.36], [9.28, 9.72, 2.54], [10.18, 6.0, 2.47], [9.39, 3.82, 3.75], [3.67, 1.87, 8.46], [1.16, 0.55, 7.0], [3.83, 3.06, 3.7], [5.26, 3.71, 9.01], [0.31, 8.44, 0.91], [9.45, 1.61, 2.67], [1.22, 2.37, 9.33], [4.78, 2.15, 6.29], [0.82, 8.49, 6.34], [7.05, 6.44, 4.71], [2.36, 4.79, 9.21], [3.13, 10.13, 3.12], [4.67, 6.27, 8.76], [2.71, 10.5, 0.26], [0.27, 1.81, 4.96], [10.6, 4.83, 7.8], [1.27, 3.61, 0.62], [9.0, 3.68, 1.14], [8.59, 7.46, 1.15], [3.21, 8.24, 7.67], [9.07, 7.66, 4.02], [4.91, 0.99, 2.71], [9.56, 8.32, 9.44], [4.89, 4.88, 5.61], [7.1, 5.49, 0.08], [10.58, 5.52, 0.03], [2.73, 7.72, 10.19], [9.37, 7.19, 7.07], [1.5, 1.61, 2.35], [2.22, 5.97, 6.81], [2.17, 3.39, 6.24], [5.85, 7.66, 0.04], [1.23, 4.21, 3.33], [9.52, 2.31, 7.0], [2.81, 1.07, 4.97], [1.17, 9.71, 9.01], [7.6, 5.43, 8.39], [7.43, 1.29, 1.54], [10.61, 0.67, 0.3], [7.68, 5.17, 2.59], [4.3, 4.94, 0.47], [4.77, 9.54, 9.26], [4.0, 8.28, 1.75], [7.17, 2.83, 7.52], [6.73, 8.63, 2.71], [5.48, 10.19, 1.01], [8.59, 4.84, 5.85], [9.1, 10.8, 4.97], [6.11, 3.27, 1.55], [4.35, 8.3, 4.16], [6.83, 2.95, 4.1], [6.03, 1.34, 9.95], [6.26, 10.32, 4.38], [9.39, 3.41, 9.41], [6.12, 0.07, 7.44], [7.72, 8.88, 6.1], [5.17, 5.92, 2.96], [3.72, 2.18, 0.39], [0.91, 6.95, 8.67], [8.04, 10.0, 0.1], [9.31, 10.32, 7.64], [3.56, 10.46, 6.85], [0.24, 5.74, 5.24], [6.88, 8.1, 8.49], [0.95, 8.31, 3.45], [2.95, 6.31, 4.35], [2.16, 6.41, 1.83]], "Ti": [[5.2, 3.23, 4.84], [7.92, 3.01, 2.58], [6.35, 6.51, 9.32], [7.15, 8.56, 0.91], [8.81, 5.45, 0.93], [10.21, 7.98, 2.4], [3.13, 1.31, 3.29], [8.73, 5.72, 4.17], [5.66, 1.42, 0.9], [1.91, 5.05, 5.25], [5.84, 5.09, 1.51], [1.88, 9.52, 7.35], [0.46, 8.3, 9.91], [2.85, 6.58, 8.52], [0.94, 5.15, 1.68], [0.27, 6.75, 6.86], [8.57, 8.59, 7.9]]}}, "density": {"method": "The volume that VASP's r²SCAN+rVV10 gave after the learned potential's quench.", "known_error": "It was 4% from the measured density (root mean square) in 45 oxide glasses and dense films.", "g_per_cm3": 4.49}, "thermal_conductivity": {"method": "Calculated by the harmonic theory of Allen and Feldman, in r²SCAN+rVV10 without spin, by our plane-wave PAW DFT code. That relaxed the cell's atoms again at its volume, to 0.003 eV/Å, and found its force constants by perturbation theory, at 500 eV and Γ. They were interpolated to 4×4×4 wavevectors, with the long-ranged forces of the Born charges. A mode's diffusivity sums its couplings to the others by the heat flux, and we gave that sum's delta function a Gaussian's standard deviation of 1.1 meV, which is four spacings of the lower half of the modes. The modes have Bose–Einstein statistics, and the structure is frozen at every temperature. Anharmonicity, the long free paths of sound waves, any electrons' heat and a film's interfaces are left out.", "known_error": "It usually reads low, and it failed its check on films. For about 55 bulk oxide glasses at room temperature, it gave a median 0.8 of the measured value, and 0.65 to 1.1 for eight in ten. About a quarter of those were measured as diffusivities, which we multiplied by our own heat capacities. For 19 oxide and nitride films the median was 0.8 too, but that range was 0.5 to 1.6, and it predicted the changes between one laboratory's films no better than assuming none. In–Zn and In–Ga–Zn oxides read 0.45 to 0.75, and no oxide of Hf or Zr could be checked. Other temperatures are nearly unchecked, and the cold values can be much lower still, as Si₃N₄'s was at 100 K.", "at_300_k_w_per_m_k": 0.98, "along_x_y_and_z_at_300_k_w_per_m_k": [1.02, 1.0, 0.919], "by_temperature_w_per_m_k": {"100 K": 0.466, "150 K": 0.663, "200 K": 0.804, "250 K": 0.906, "300 K": 0.98, "400 K": 1.08, "500 K": 1.13, "600 K": 1.17}}, "dielectric_response": {"method": "Perturbation theory in r²SCAN+rVV10 by our DFT code, on a shifted 2×2×2 mesh, with the ions' part from the harmonic modes at Γ. One soft mode can dominate that part in a cell.", "known_error": "These weren't themselves checked against measurements. In 356 oxide cells both constants were a median 2% above those of a method in VASP, whose static constant erred by about 25% against measured oxides. That one was 1.6 to 1.8 times too high for five of nine films with much La or Zr, and only 0.4 to 0.6 of the four highest measured constants, those of Nb₂O₅, SrTa₂O₆, LaLuO₃ and a bismuth borate.", "electronic_dielectric_constant": 5.26, "static_dielectric_constant": 28.7, "mean_born_charges_e": {"Hf": 6.09, "Nb": 6.46, "O": -2.62, "Ti": 5.26}}, "run_times": ["r²SCAN+rVV10 relaxation, perturbation theory with a field and Allen–Feldman sums in our DFT code (103 atoms): 721 s on 16 vCPUs (AMD EPYC)."]}